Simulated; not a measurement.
{"formula": "CrPd5Zn2", "space_group": "Pbam", "property": "magnetic ground state among collinear orders", "method": {"name": "r²SCAN", "program": "dft", "known_error": "On metals of V to Ni other than oxides and halides in our tests, it told rightly whether a magnet has a net moment or is an antiferromagnet in 82 of 96, made strong magnets' net moments 14% too large on average, and gave moments to 13 of 22 that have no magnetic order. Its competing phases and elements may have used any of our builds. Put on one zero, their energies agreed within 0.13 meV per atom in nine of ten, but about one magnetic run in fifty ended in another state."}, "notes": ["The moments are spins alone, and a site's is that within a sphere whose radius is about 0.4 of its atom's shortest bond.", "A label such as Pd1 counts that element's sites, in the structure's order.", "r²SCAN puts the magnetic metals Cr, Fe and Co too low in energy beside many of their compounds, so one that has been made can seem unstable, most of all where that element is among its competing phases.", "Plain r²SCAN's moments in the antiferromagnetic metals that we tested were about right where the measured ones are large, but 1 to 2 μB too high where those are about 2 μB or less. Plain r²SCAN also gives moments, small or large, to many metals that have no magnetic order."], "caution": "Some of these results are doubtful; see the notes after them.", "values": {"magnetic_order": "antiferromagnetic", "kind_of_order_is_decided_in_this_method": true, "net_moment_μB_per_formula_unit": 0.0, "site_moments_μB": {"Cr": [3.23, -3.23], "Pd1": [0.04, -0.04], "Pd2": [0.04, -0.04, 0.0]}, "list_of_orders": [{"order": "the ground state's order (spins opposed in all of the Cr–Cr pairs at 4.30 Å, none at 5.33 Å and half at 5.73 Å)", "energy_meV_per_magnetic_atom": -28}, {"order": "spins opposed in all of the Cr–Cr pairs at 4.30 Å, none at 5.33 Å and all at 5.73 Å", "energy_meV_per_magnetic_atom": -17.7}, {"order": "spins opposed in all of the Cr–Cr pairs at 4.30 Å, none at 5.33 Å and none at 5.73 Å", "energy_meV_per_magnetic_atom": -16.9}, {"order": "parallel spins", "energy_meV_per_magnetic_atom": 0}]}, "structure": {"cell": {"a": 5.328, "b": 10.197, "c": 4.27}, "sites": [["Cr", "2a", 0, 0, 0], ["Pd", "2c", 0, 0.5, 0], ["Pd", "4g", 0.1451, 0.2354, 0], ["Pd", "4h", 0.1683, 0.8807, 0.5], ["Zn", "4h", 0.1633, 0.6249, 0.5]], "relaxed_in": "r²SCAN", "starting_structure": "a calculated one from the Alexandria database"}, "ground_state": {"method": "r²SCAN", "program": "dft", "energy_above_hull_meV_per_atom": 54}, "notes_on_the_results": {"notes": ["By their coarse meshes of k-points, the list's energies can be several meV off.", "Spins are opposed in all of the Cr–Cr pairs at 4.27 Å and in none at 5.33 Å. The spins form (011) layers 2.0 Å apart, two up and two down.", "This is the lowest state found from eight collinear starts. The list's distances and energies, per Cr, are from rougher runs with fewer k-points, on the structure relaxed from parallel spins. With the two compared states relaxed and with the full k-points, this state lies 30 meV per Cr below parallel spins. The list leaves out further states, from +1.9 up."]}}